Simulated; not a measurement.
{"subject": "Segregation of P in place of Al to the coincidence interface of RhAl(110) with O-terminated α-quartz SiO2(0001)", "series": ["Guests in place of Al at the coincidence interface of RhAl(110) with O-terminated α-quartz SiO2(0001), in which the guest changes", "P in place of Al at the interfaces of RhAl (CsCl type), in which the other material or the faces that meet changes"], "method": "Plane-wave PAW r²SCAN, at a cutoff of 540 eV, with no spin–orbit coupling, zero-point energy or entropy. The periodic cell has 224 sites and one guest for every 1.25 nm² of the interface, 8.4 Å from its images. Its size is fixed, and its second interface, whose atoms are held, is 12.4 Å away across the RhAl. The learned potential PET-MAD proposed forms at the interface from 87 starts. r²SCAN relaxed 10 of those forms, mostly the likeliest to be lowest. The perfect crystal, in a cell of 128 sites, was searched likewise. Throughout, the perfect crystal included, the guest replaces one Al atom. It may prefer another sort of site, which isn't compared here. A guest beside a vacancy wasn't tried, and a large one may lie lower there. Nor was it tried on the sites of the SiO2 or inside that, where it may lie lower. Relaxations ran to 0.015 eV/Å, looser than the program's default, on 3 k-points with a Gaussian smearing of 0.25 eV. Each energy is a single point on 21 k-points, at a smearing of 0.15 eV, with a search for lower electronic states, extrapolated to no smearing. In those the program solves a few k-points and interpolates to the rest, which isn't its default, and the search's trials take a coarser mesh. The other cells' meshes are about as dense. The other methods are such single points on r²SCAN's lowest structures, scaled to their own volume of RhAl: PBEsol (510 eV, lengths × 0.9977) and RPBE (510 eV, lengths × 1.0142). Neighbours are an element's atoms up to 1.25 times as far as its nearest. A segregation energy is a form's energy less that of the guest's lowest form in the perfect crystal, so a negative one means that the interface binds it. Whether the guest would dissolve or precipitate isn't tested.", "known_errors": "In our tests on 6 cases at interfaces, twice the area moved the lowest segregation energy by 0.04 eV on average (8% of the mean size, and at most 0.11 eV), and the change in the work of separation by 0.07 eV on average (8% of the mean size, and at most 0.18 eV). Harder searches on other potentials found a form over 0.05 eV lower, in the bulk or at the interface, in none of 20 random cases, and on the faces in 4 of 20. None of those tests had a compound wire or SiO2. ", "lab_check": "Too few measurements could be compared to pass or fail our segregation energies at interfaces. Against the only one, a loosely measured enthalpy at Al's interface with Al₂O₃, r²SCAN bound the guest too weakly, by 57% of the measured size.", "clean_interface": {"method": "r²SCAN", "surface_cells_of_wire_and_partner": [10, 6], "angle_between_their_shortest_lattice_vectors_deg": 0.0, "wire_strain_percent": 0, "partner_principal_strains_percent": [0.9, -1.1], "wire_thickness_A": 12.4, "partner_thickness_A": 11.0, "wire_atoms_in_a_full_layer": 20, "wire_atoms_added_at_the_interface": 2, "wires_outer_layers": [{"atoms": 2, "spacing_from_the_partners_first_layer_A": 0.04}, {"atoms": 20, "spacing_from_the_partners_first_layer_A": 2.06}], "pairs_across_the_interface": {"Al-O": {"shortest_A": 1.72, "within_2.24_A": {"pairs_per_nm2": 12.8, "mean_A": 1.83}}, "Al-Si": {"shortest_A": 2.69, "within_2.78_A": {"pairs_per_nm2": 0.8, "mean_A": 2.69}}, "Rh-O": {"shortest_A": 2.26, "within_2.5_A": {"pairs_per_nm2": 2.4, "mean_A": 2.31}}, "Rh-Si": {"shortest_A": 3.27}}, "work_of_separation_J_m2": 5.13, "parted_face": "The faces keep the interface's own arrangement or number of atoms, so they aren't both perfect.", "work_of_adhesion_against_a_perfect_face_J_m2": 4.9, "work_of_parting_one_layer_within_the_wire_J_m2": 3.95, "bonds_that_the_partners_bare_face_formed_A": {"O-O": [1.37, 1.61, 1.61, 1.61, 1.62]}, "partner": "Every layer of it has distorted, by 0.22 to 1.19 Å.", "found_by": "learned potentials' searches over translations and the number of the wire's formula units, with the lowest forms relaxed in r²SCAN. The orientation and termination were chosen, and the interface was kept sharp.", "antisites": "The clean interface already has Rh on a site of the crystal's Al (1.0 Å from the plane). Sites here are named by their atoms in the clean cell. So a guest or vacancy in such an atom's place is really on the other sublattice, and its binding includes that antisite's removal, while the other element in its place restores the crystal's order."}, "in_the_perfect_crystal": [{"form": "in place of Al", "r²SCAN": {"site_without_the_guest": {"neighbours": "8 Rh at a mean 2.58 Å and 6 Al at a mean 2.98 Å", "Voronoi_volume_A3": 13.2}, "guest_to_neighbours_A": {"Rh": [2.51, 2.51, 2.51, 2.51, 2.51, 2.51, 2.51, 2.51], "Al": [3.03, 3.03, 3.03, 3.03, 3.04, 3.04]}, "guest_Voronoi_volume_A3": 12.5, "largest_move_of_the_host_A": 0.07, "guest_Bader_charge_e": -0.18}}], "at_the_interface": [{"form": "in place of Al, 0.9 Å from the plane", "such_places_per_nm2": 0.8, "r²SCAN": {"site_without_the_guest": {"neighbours": "1 O at a mean 1.76 Å", "Voronoi_volume_A3": 13.2}, "guest_to_neighbours_A": {"O": [1.64]}, "guest_Voronoi_volume_A3": 12.4, "largest_move_of_the_host_A": 0.27, "guest_Bader_charge_e": 0.74, "segregation_energy_eV": -1.84}}, {"form": "in place of Al, 0.8 Å from the plane", "such_places_per_nm2": 0.8, "r²SCAN": {"site_without_the_guest": {"neighbours": "1 O at a mean 1.78 Å", "Voronoi_volume_A3": 13.8}, "guest_to_neighbours_A": {"O": [1.66]}, "guest_Voronoi_volume_A3": 12.6, "largest_move_of_the_host_A": 0.28, "guest_Bader_charge_e": 0.74, "segregation_energy_eV": -1.8}}, {"form": "in place of Al, 1.0 Å from the plane", "such_places_per_nm2": 0.8, "r²SCAN": {"site_without_the_guest": {"neighbours": "1 O at a mean 1.75 Å", "Voronoi_volume_A3": 13.1}, "guest_to_neighbours_A": {"O": [1.63]}, "guest_Voronoi_volume_A3": 12.6, "largest_move_of_the_host_A": 0.39, "guest_Bader_charge_e": 0.73, "segregation_energy_eV": -1.72}}, {"form": "in place of Al, 3.3 Å from the plane", "such_places_per_nm2": 0.8, "r²SCAN": {"site_without_the_guest": {"neighbours": "8 Rh at a mean 2.55 Å and 5 Al at a mean 3.00 Å", "Voronoi_volume_A3": 12.9}, "guest_to_neighbours_A": {"Rh": [2.28, 2.4, 2.47, 2.47, 2.5, 2.52, 2.57, 2.59], "Al": [2.98, 2.99, 3.04, 3.05, 3.23]}, "guest_Voronoi_volume_A3": 12.2, "largest_move_of_the_host_A": 0.16, "guest_Bader_charge_e": -0.04, "segregation_energy_eV": -1.64}}, {"form": "in place of Al, 1.0 Å from the plane", "such_places_per_nm2": 0.8, "r²SCAN": {"site_without_the_guest": {"neighbours": "1 O at a mean 1.79 Å", "Voronoi_volume_A3": 14.1}, "guest_to_neighbours_A": {"O": [1.65]}, "guest_Voronoi_volume_A3": 12.5, "largest_move_of_the_host_A": 0.52, "guest_Bader_charge_e": 0.73, "segregation_energy_eV": -1.59}}, {"form": "in place of Al, 0.9 Å from the plane (the roomiest site)", "such_places_per_nm2": 0.8, "r²SCAN": {"site_without_the_guest": {"neighbours": "1 O at a mean 1.80 Å", "Voronoi_volume_A3": 14.4}, "guest_to_neighbours_A": {"O": [1.65]}, "guest_Voronoi_volume_A3": 12.6, "largest_move_of_the_host_A": 0.58, "guest_Bader_charge_e": 0.73, "segregation_energy_eV": -1.58}}, {"form": "in place of Al, 0.9 Å from the plane", "such_places_per_nm2": 0.8, "r²SCAN": {"site_without_the_guest": {"neighbours": "1 O at a mean 1.89 Å and 6 Rh at a mean 2.64 Å", "Voronoi_volume_A3": 13.4}, "guest_off_that_site_A": 0.51, "guest_to_neighbours_A": {"Rh": [2.36, 2.37, 2.37, 2.41, 2.41, 2.49], "O": [2.83], "Al": [2.91, 2.96, 2.98, 3.08, 3.17]}, "guest_Voronoi_volume_A3": 13.3, "largest_move_of_the_host_A": 0.61, "guest_Bader_charge_e": -0.06, "segregation_energy_eV": -1.56}}, {"form": "off its site, 0.5 Å from the plane, towards the SiO2, with one Al site (the tightest) left empty 1.8 Å away", "such_places_per_nm2": 0.8, "r²SCAN": {"site_without_the_guest": {"neighbours": "4 O at a mean 1.86 Å", "Voronoi_volume_A3": 9.3}, "guest_off_that_site_A": 1.78, "guest_to_neighbours_A": {"O": [1.58, 1.67], "Rh": [2.16, 2.19]}, "guest_Voronoi_volume_A3": 11.8, "largest_move_of_the_host_A": 0.48, "guest_Bader_charge_e": 1.67, "segregation_energy_eV": -0.88}}], "lowest_form": {"segregation_energy_eV": {"r²SCAN": -1.84, "PBEsol": -1.6, "RPBE": -1.55}, "agreement": "The methods agree on the sign. In r²SCAN, PBEsol and RPBE the interface binds the guest. They span 0.29 eV, or 16% of the largest."}, "cohesion": {"method": "The cell is parted between its two materials by 13 Å of vacuum, with a dipole correction, and relaxed. The change in the work of separation is the guest's energy on the faces less that in its lowest form at the interface (Rice and Wang's measure), so a positive one strengthens it and a negative one embrittles it. This is ideal brittle parting, with no plasticity, and it matters only as far as the guest gathers there. r²SCAN relaxed 4 of the potential's forms on the faces. The two materials stay joined at the cell's second interface.", "lab_check": "This sort missed its lab check, of the sign of a guest's effect on adhesion. With the guest in the lowest form that counted on either face, r²SCAN (in some cases r²SCAN+rVV10) had the right sign in 12 of 13 cases where it lowers a measured adhesion, and in 6 of 11 where it raises one (3 of 11 before we found values on oxides' faces unsound, and stopped counting them). With the guest kept on the wire's face those were 9 of 13 and 9 of 11. Most of the measurements are loose, and a bare face can be far more reactive than a real one.", "doubts": ["The bare oxygen-rich face is far more reactive than a real one, and the lowest way of pairing its oxygens wasn't searched for.", "Some of these results are doubtful; see the notes after them."], "with_the_guest_on_the_face_of_the_wire": {"form": "0.2 Å beneath the outermost plane of the face of RhAl, with one Al site left empty 2.4 Å away", "r²SCAN": {"site_without_the_guest": {"neighbours": "2 Rh at a mean 2.37 Å and 2 Al at a mean 2.83 Å"}, "guest_off_that_site_A": 2.37, "guest_to_neighbours_A": {"Rh": [2.23, 2.45], "Al": [2.4, 2.53]}, "largest_move_of_the_host_A": 0.31, "guest_Bader_charge_e": -0.73, "change_in_work_function_eV": 0.29, "segregation_energy_eV": -3.69}, "change_in_work_of_separation_eV_per_guest": {"r²SCAN": -1.86, "PBEsol": -1.65, "RPBE": -1.87}, "at_this_coverage": {"r²SCAN": {"J_m2": -0.24, "percent_of_the_clean_work": -4.6}}, "agreement": "The methods agree on the sign. In r²SCAN, PBEsol and RPBE it lowers the work of this parting, which may not be the easiest. They span 0.22 eV, or 12% of the largest."}, "with_the_guest_on_the_face_of_the_other_material": "No value is given. That parting may be the easier one.", "notes_on_the_results": {"doubts": ["In r²SCAN, PBEsol and RPBE, on the faces, the cell without the guest is magnetic, and the guest can change its moments.", "The clean RhAl parts more easily within itself, so this isn't where the joint would break, and its own atoms may also gain by staying on the other face.", "So its faces are metastable, and the value of a guest that disturbs them is unsure by up to about 2.0 eV."]}}, "structure": {"about": "The lowest form at the interface, relaxed in r²SCAN, in Å, from the guest outwards. The interface is normal to z.", "cell": [[0.0, 8.425, 0.0], [-14.893, 0.0, 0.0], [0.569, 0.2, 23.412]], "atoms": "P 0.00 0.00 0.00; O -0.17 0.11 1.63; Rh 1.30 1.88 -0.55; Rh 1.30 -1.93 -0.57; Rh -1.49 1.80 -0.58; Rh -1.55 -2.07 -0.57; Si -1.36 -0.73 2.42; Al 2.96 0.05 -0.31; Rh 1.46 0.01 -2.61; O -2.52 -0.96 1.32; Rh -1.56 -0.03 -2.62; Al -3.12 -0.08 -0.13; Al -0.06 -2.12 -2.55; Al -0.06 2.10 -2.58; O 0.28 3.22 1.10; O 3.10 -0.83 1.24; O -0.61 -2.05 2.96; O 2.02 2.13 2.89; Al -0.10 -4.15 -0.31; O -1.97 0.04 3.68; Al 2.94 2.10 -2.45; Al 2.90 -2.10 -2.52; Si 1.39 3.50 2.28; Al -3.03 2.07 -2.50; Al -3.04 -2.11 -2.55; Al -0.05 -0.01 -4.62; Si 4.14 -0.67 2.44; O -2.55 2.56 3.25; Rh 4.46 2.11 -0.43; Rh -4.52 1.96 -0.49; Rh 4.42 -2.17 -0.58; O 2.53 -4.05 1.55; Si 2.47 1.29 4.18; O 3.42 0.04 3.69; Rh 4.42 0.01 -2.52; Rh 1.45 -4.23 -2.42; Rh -1.54 4.18 -2.46; Rh -4.61 -2.08 -0.65; Si -0.10 -2.96 4.19; Al 2.97 -4.20 -0.16; O 1.11 0.87 4.98; Rh -4.52 -0.01 -2.57; Si -2.46 1.41 4.37; Al -3.10 4.21 -0.32; Rh 1.45 2.12 -4.63; Rh 1.44 -2.12 -4.63; O -3.07 -4.08 1.42; Rh -1.54 2.11 -4.64; Rh -1.54 -2.14 -4.65; Al 2.94 0.00 -4.60; O 4.71 2.12 1.82; O 0.64 4.19 3.55; Al -3.04 -0.02 -4.62; O 0.95 -2.22 5.18; Si -3.72 3.48 2.59; O -4.90 2.54 2.00; O 5.61 -0.40 1.71; Al 5.93 0.03 -0.11; O -1.37 1.76 5.50; O 4.75 -2.15 3.01; Al -6.06 -0.09 -0.16; Al -0.04 -4.22 -4.57; O -4.93 -1.45 3.52; O -1.39 -3.33 5.08; Si 0.10 1.50 6.09; O -6.14 0.17 1.72; O -3.91 1.24 5.05; O 3.39 2.08 5.25; Rh 4.41 -4.23 -2.52; Rh -4.50 4.18 -2.56; Al 5.85 2.09 -2.54; Rh 4.40 2.10 -4.64; Rh 4.41 -2.11 -4.64; Al 5.89 -2.12 -2.56; Al 6.21 -2.23 1.66; Al -5.96 2.10 -2.56; Rh -4.51 2.09 -4.66; O 3.41 -3.07 5.07; Rh -4.52 -2.13 -4.67; Rh 1.45 -0.01 -6.70; Rh -1.54 -0.01 -6.70; Al 2.93 -4.22 -4.58; Al -6.01 -2.15 -2.61; Si 2.28 -2.47 6.05; Al -3.02 -4.23 -4.60; Al -6.47 1.99 1.57; Si 5.68 3.12 2.54; Al -0.03 2.09 -6.73; Si -6.33 -0.88 2.97; O -4.39 -4.05 3.77; Al -0.05 -2.12 -6.76; O -1.73 -1.29 6.78; Si -2.32 -2.68 6.23; Si -4.85 -2.72 4.53; O -3.79 -2.36 5.68; Si 4.85 -3.07 4.40; O 0.61 2.94 6.60; O 2.78 -1.07 6.66; Al 6.08 4.16 -0.30; Rh -6.07 4.19 -0.30; O 0.01 0.53 7.39; O 6.09 -4.06 1.55; Al 5.91 -0.01 -4.62; Al -6.02 -0.02 -4.62; O 5.26 3.88 3.92; Al 2.92 2.10 -6.76; Al 2.94 -2.12 -6.76; Rh 7.36 -2.06 -0.63; Al -3.03 2.09 -6.77; Rh 7.43 2.00 -0.63; Al -3.03 -2.13 -6.77; Rh 7.38 -0.01 -2.59; Si 4.72 1.87 6.13; O -7.25 -2.11 2.61; O 5.96 1.48 5.15; Rh 1.44 -4.21 -6.70; Rh 4.41 0.00 -6.72; Rh -1.54 -4.23 -6.70; Si -0.91 -0.64 8.01; Rh -4.53 -0.02 -6.71; Si -4.98 1.75 6.14; O 7.20 2.34 3.00; O -7.02 0.03 4.13; O 2.09 -3.49 7.28; O 5.99 -2.43 5.35; O 4.60 0.67 7.20; Al 5.89 -4.23 -4.62; O -6.35 2.21 5.38; O -2.42 -3.74 7.44; Al -6.01 -4.24 -4.64; O -6.30 -2.96 5.22; Si 3.72 -0.51 7.85; Si 1.34 3.63 7.86; O -4.43 3.03 6.95; Si 7.40 1.51 4.49; Al -0.06 -0.01 -8.82; O -5.25 0.53 7.15; O -0.01 -1.75 8.73; Rh -7.50 4.16 -2.60; Rh 4.42 -4.22 -6.73; Rh -7.51 2.09 -4.67; Rh -7.51 -2.12 -4.68; O 5.04 3.27 6.88; Rh -4.52 -4.24 -6.73; Rh 1.44 2.09 -8.80; Rh -1.51 2.08 -8.80; Rh -1.53 -2.14 -8.80; Rh 1.46 -2.11 -8.82; O 2.36 2.59 8.52; Al 5.91 2.10 -6.77; Al 5.90 -2.13 -6.79; Al -6.02 2.08 -6.76; Al -3.03 -0.04 -8.79; Al -6.00 -2.13 -6.80; O -1.96 -0.05 9.11; Al 2.92 -0.01 -8.86; O -2.54 2.46 8.73; O 2.82 0.07 9.04; Si -3.44 3.63 8.08; O 4.64 -1.69 8.44; Al -0.05 -4.24 -8.81; O 0.28 4.09 9.00; Si 7.37 -2.58 6.19; Si -6.13 -0.54 7.98; Rh -7.50 -0.03 -6.74; Rh 4.42 2.11 -8.82; Rh 4.42 -2.12 -8.83; Rh -4.53 2.05 -8.79; O -7.22 -1.19 6.97; O -5.16 -1.71 8.56; Si 2.53 1.51 9.72; Rh -4.52 -2.13 -8.86; Si -2.45 1.30 9.84; Al 2.90 -4.23 -8.85; Al -3.03 -4.23 -8.81; Si -0.02 -2.97 9.80; Al 5.91 -0.02 -8.83; Al -6.02 -0.02 -8.87; Si 6.14 3.69 7.99; O 1.20 1.35 10.64; Rh 1.37 -0.04 -10.79; Rh -1.61 -0.23 -10.77; O 7.22 -3.76 7.28; Rh -7.50 -4.21 -6.73; O -4.30 -4.07 9.24; O -1.43 -3.05 10.61; Al 0.00 -2.10 -10.96; O 6.88 2.35 8.47; O -1.40 1.73 11.06; Si 5.05 -2.53 9.77; Si -4.90 -2.70 9.80; O 1.10 -2.67 10.94; O -3.85 1.17 10.64; Al -2.97 2.08 -10.86; O 5.46 -4.00 9.24; O -6.83 0.18 9.22; O 3.74 1.98 10.67; Al 5.92 -4.22 -8.90; Al -6.01 -4.25 -8.84; Rh 1.31 4.02 -10.79; Al 2.94 2.09 -11.04; Rh -1.55 4.10 -10.76; Al 2.86 -2.06 -11.08; Rh 4.43 -0.09 -10.76; Rh -4.46 -0.08 -10.79; Al -0.24 2.00 -11.50; Rh -7.51 2.11 -8.82; O -3.89 -2.02 10.94; Rh -7.49 -2.15 -8.87; O 3.85 -2.73 10.85; Al -2.89 -2.27 -11.57; O -6.15 2.54 10.33; Rh -4.52 4.01 -10.77; O 6.24 -1.79 10.55; Rh 4.35 -4.26 -10.80; Si 7.55 1.63 9.74; Al 5.88 2.18 -10.96; O -6.14 -2.82 10.85; Al -5.97 -2.09 -11.12; Al 5.99 -2.17 -11.15; Al -5.06 2.16 11.62; O 6.55 1.38 10.99; Rh -7.50 -0.06 -10.79; Rh -7.39 4.07 -10.86"}, "run_times": ["relaxations with the learned potential PET-MAD, which propose the guest's sites, 3 runs (128 to 224 atoms): 74 to 1,040 s each on 16 vCPUs (AMD EPYC, Intel Xeon).", "r²SCAN relaxation, 2 runs (128 atoms): 80 to 124 s each on 8 vCPUs (AMD EPYC).", "r²SCAN single point, with a search for lower electronic states, in the DFT code, 4 runs (128 to 224 atoms): 39 to 127 s each on one H200.", "r²SCAN single point, with a search for lower electronic states, in the DFT code (128 atoms): 797 s on 16 vCPUs (Intel Xeon).", "PBEsol stresses of the perfect crystal, for its lattice, in the DFT code (2 atoms): 10 s on 16 vCPUs (AMD EPYC).", "PBEsol single point, with a search for lower electronic states, in the DFT code, 4 runs (128 to 224 atoms): 21 to 88 s each on one H100.", "PBEsol single point, with a search for lower electronic states, in the DFT code, 3 runs (128 to 224 atoms): 21 to 78 s each on one H200.", "RPBE stresses of the perfect crystal, for its lattice, in the DFT code (2 atoms): 8 s on 16 vCPUs (AMD EPYC).", "RPBE single point, with a search for lower electronic states, in the DFT code, 4 runs (128 to 224 atoms): 22 to 108 s each on one H100.", "RPBE single point, with a search for lower electronic states, in the DFT code, 3 runs (128 to 224 atoms): 27 to 73 s each on one H200.", "r²SCAN relaxation, 2 runs (224 atoms): 18 to 46 s each on one H200.", "r²SCAN relaxation, 11 runs (224 atoms): 267 to 998 s each on 16 vCPUs (AMD EPYC, AMD EPYC 9755, Intel Xeon).", "r²SCAN relaxation, 10 runs (224 atoms): 15 to 74 s each on one H100.", "r²SCAN single point, with a search for lower electronic states, in the DFT code, 10 runs (224 atoms): 61 to 164 s each on one H100."]}